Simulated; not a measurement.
{"material": "amorphous In₅₉Ga₂₄Al₁₇ oxide", "family": "amorphous oxide semiconductors", "design": {"base": "In", "second": "Ga", "second_percent": 24, "third": "Al", "third_percent": 17, "fourth": null, "fourth_percent": 0}, "nominal_atomic_percent": {"Al": 6.8, "Ga": 9.6, "In": 23.6, "O": 60.0}, "method": "One cell of this glass, which learned potentials quenched from the melt and DFT then relaxed. One cell's values scatter about the glass's. Springs kept the hot anions from pairing. So fast a quench leaves more disorder than a real glass has, and the composition may really crystallise or unmix. VASP then calculated the cells in r²SCAN+rVV10 at one k-point, without spin. A cell counts as relaxed if no force is over 0.15 eV/Å. A learned potential proposes how the ions follow a strain or a field, and directions in which it slides are pinned. That can leave one cell's modulus a fifth too high. The moduli are Voigt's averages, an upper bound. Neighbours are counted within 1.32 times the cation's usual distance to its three nearest anions, and their means are over the cations. The mean bond length averages each kind of bond's median. The formation energy is from the elements' crystals and molecules, whose runs had their own cutoff and k-meshes, with no correction. The electrons' responses are plain r²SCAN's. ε∞ is from our DFT code, by perturbation theory on a 3×3×3 mesh, with the cells as VASP had relaxed them. The ions' part of κ is VASP's, with Born charges from a finite field at one k-point. The spectrum is VASP's, of independent electrons on a 3×3×3 mesh, with the empty bands raised by HSE06's shift. Tauc's line is fitted where α is 30,000 to 200,000 per cm, and no gap is given where it ends well below the cells' lowest transitions. The index is at 633 nm, from our DFT code's ε∞, with that spectrum's dispersion.", "check_against_measurements": {"summary": "Against measurements on dense films and bulk glasses of oxides and oxynitrides, this method's mean error, and its root-mean-square error in a change, were: density 1% low and 5% (45 cases); Young's modulus 18% low and 21% (29 cases); index 1% high and 3% (34 cases); dielectric constant κ 3% low and 37% (76 cases); Tauc gap 13% low and 23% (31 cases, and 1 with no value). Over amorphous materials of all sorts, they were 1% high and 2% for 50 bond lengths, and 1% high and 13% for 53 coordination numbers. No formation energy or thermal conductivity was compared. Those cases had ε∞ from VASP's finite field at one k-point, so the index and κ with our DFT code's ε∞ haven't been compared with measurements.", "properties": {"density": {"bar": "met", "least_change_taken_as_resolved": "12%"}, "Young's modulus": {"bar": "missed, with an error in a change of 21% (23% among films), against a bar of 11% and 64% for predicting no change", "least_change_taken_as_resolved": "26%"}, "refractive index": {"bar": "missed, with an error in a change of 4.1% among films, against a bar of 3.5% and 19% for predicting no change", "least_change_taken_as_resolved": "7%"}, "dielectric constant κ": {"bar": "missed, with an error in a change of 37% (45% among films), against a bar of 15% and 90% for predicting no change", "least_change_taken_as_resolved": "57%"}, "mean bond length": {"bar": "missed, with an error in a change of 2.7% among films, against a bar of 2% and 22% for predicting no change", "least_change_taken_as_resolved": "4%"}, "mean coordination number": {"bar": "missed, with an error in a change of 13% (15% among films), against a bar of 10% and 69% for predicting no change", "least_change_taken_as_resolved": "17%"}}}, "atoms_in_the_cell": {"Al": 7, "Ga": 9, "In": 24, "O": 60}, "density_g_per_cm3": 5.806, "youngs_modulus_gpa": 107.449, "mean_coordination": 5.075, "mean_bond_length_angstrom": 2.036, "formation_energy_ev_per_atom": -2.065, "static_dielectric_constant": 12.175, "refractive_index": 2.013, "bulk_modulus_gpa": 104.437, "shear_modulus_gpa": 40.439, "electronic_dielectric_constant": 3.882, "hse06_gap_between_levels_at_gamma_ev": 2.559, "failures": [], "structure_from_the_learned_potential": {"cubic_cell_side_angstrom": 10.927, "positions_angstrom": {"Al": [[5.074, 3.728, 10.239], [0.677, 2.27, 7.571], [4.347, 6.596, 8.945], [3.708, 3.437, 3.846], [9.096, 4.966, 3.911], [3.154, 5.157, 1.3], [5.895, 1.061, 9.169]], "Ga": [[9.757, 2.202, 5.376], [1.433, 5.494, 7.933], [2.219, 0.06, 8.559], [8.846, 0.596, 8.138], [6.505, 7.923, 3.568], [8.621, 7.841, 1.006], [4.407, 8.085, 0.703], [2.306, 10.219, 1.143], [7.108, 10.872, 5.311]], "In": [[6.717, 10.67, 1.314], [6.903, 8.807, 9.225], [4.322, 10.788, 3.893], [1.334, 4.737, 4.629], [10.161, 8.397, 8.645], [6.22, 5.221, 2.219], [8.212, 2.526, 0.255], [7.53, 3.169, 6.902], [1.297, 7.505, 10.832], [9.435, 5.788, 6.701], [9.173, 8.717, 5.661], [1.809, 8.709, 5.777], [3.596, 7.213, 3.51], [10.763, 7.227, 3.224], [4.676, 9.27, 7.088], [6.995, 2.367, 3.292], [1.639, 1.296, 4.47], [2.533, 2.076, 1.072], [9.804, 10.72, 2.672], [0.055, 0.474, 10.484], [4.066, 2.698, 6.822], [7.6, 5.372, 9.84], [4.69, 5.841, 6.084], [0.229, 4.329, 10.468]], "O": [[9.064, 6.592, 4.662], [8.264, 4.718, 8.025], [5.667, 4.017, 6.498], [6.416, 1.216, 10.84], [9.271, 1.397, 9.868], [8.532, 10.569, 6.456], [0.917, 3.794, 8.508], [0.62, 10.864, 1.53], [10.296, 9.119, 3.912], [2.186, 2.781, 3.073], [0.054, 8.64, 6.737], [2.469, 0.263, 10.418], [1.65, 5.539, 0.542], [9.164, 4.382, 10.868], [5.615, 6.34, 4.149], [7.923, 4.223, 2.888], [7.174, 1.516, 8.066], [10.475, 1.131, 4.109], [7.377, 9.1, 4.598], [6.256, 0.374, 3.271], [4.84, 2.489, 8.991], [8.087, 7.333, 10.235], [2.65, 8.453, 1.44], [3.47, 7.546, 10.088], [5.393, 5.314, 9.506], [2.71, 9.549, 7.581], [6.563, 3.971, 0.322], [4.917, 8.758, 2.923], [7.405, 7.038, 2.187], [8.366, 1.372, 1.984], [3.727, 3.71, 0.456], [5.528, 7.569, 8.017], [4.537, 6.32, 1.383], [2.369, 10.29, 4.515], [10.386, 7.364, 1.213], [0.773, 2.766, 5.752], [0.451, 0.623, 8.394], [5.263, 3.497, 3.026], [2.481, 1.642, 7.52], [5.894, 9.019, 0.255], [5.501, 10.347, 8.717], [8.634, 7.552, 7.42], [0.495, 9.249, 10.046], [0.55, 5.685, 6.353], [9.712, 2.086, 7.22], [3.271, 4.318, 5.427], [3.507, 0.424, 1.966], [3.848, 1.867, 4.819], [1.649, 7.18, 4.234], [10.736, 5.047, 3.287], [0.375, 6.449, 9.153], [8.507, 9.624, 1.416], [5.347, 10.691, 5.786], [0.726, 2.452, 0.237], [7.716, 1.793, 5.157], [3.849, 7.788, 5.661], [8.673, 9.869, 9.073], [9.072, 3.997, 5.398], [3.247, 5.81, 7.82], [3.044, 5.124, 3.064]]}}, "structure_relaxed_by_dft": {"cubic_cell_side_angstrom": 10.903, "positions_angstrom": {"Al": [[5.058, 3.701, 10.222], [0.666, 2.275, 7.555], [4.332, 6.578, 8.927], [3.698, 3.432, 3.839], [9.065, 4.967, 3.895], [3.151, 5.13, 1.294], [5.884, 1.043, 9.15]], "Ga": [[9.733, 2.218, 5.366], [1.421, 5.486, 7.91], [2.197, 0.053, 8.546], [8.848, 0.607, 8.132], [6.516, 7.903, 3.549], [8.613, 7.823, 0.987], [4.42, 8.068, 0.708], [2.306, 10.18, 1.152], [7.096, 10.858, 5.305]], "In": [[6.683, 10.623, 1.309], [6.919, 8.762, 9.151], [4.317, 10.769, 3.887], [1.33, 4.748, 4.618], [10.132, 8.379, 8.642], [6.205, 5.203, 2.208], [8.2, 2.53, 0.286], [7.507, 3.169, 6.889], [1.313, 7.493, 10.796], [9.39, 5.805, 6.694], [9.158, 8.708, 5.646], [1.782, 8.676, 5.748], [3.585, 7.205, 3.488], [10.737, 7.216, 3.199], [4.646, 9.238, 7.064], [6.978, 2.356, 3.286], [1.635, 1.291, 4.478], [2.522, 2.048, 1.072], [9.778, 10.695, 2.683], [0.031, 0.463, 10.482], [4.048, 2.698, 6.811], [7.569, 5.359, 9.829], [4.695, 5.842, 6.073], [0.219, 4.314, 10.456]], "O": [[9.016, 6.594, 4.646], [8.214, 4.733, 8.004], [5.65, 4.016, 6.499], [6.405, 1.201, 10.821], [9.247, 1.419, 9.862], [8.533, 10.555, 6.45], [0.921, 3.787, 8.506], [0.625, 10.835, 1.552], [10.311, 9.1, 3.913], [2.18, 2.763, 3.067], [0.044, 8.62, 6.739], [2.484, 0.259, 10.404], [1.67, 5.524, 0.506], [9.137, 4.39, 10.844], [5.612, 6.33, 4.141], [7.909, 4.204, 2.868], [7.159, 1.515, 8.053], [10.451, 1.104, 4.13], [7.381, 9.098, 4.574], [6.253, 0.367, 3.268], [4.823, 2.472, 8.967], [8.114, 7.314, 10.18], [2.646, 8.402, 1.469], [3.465, 7.559, 10.056], [5.367, 5.304, 9.513], [2.68, 9.52, 7.549], [6.542, 3.943, 0.329], [4.93, 8.739, 2.873], [7.406, 6.999, 2.164], [8.371, 1.369, 1.999], [3.72, 3.678, 0.467], [5.509, 7.52, 7.964], [4.534, 6.29, 1.364], [2.361, 10.256, 4.493], [10.391, 7.358, 1.186], [0.768, 2.785, 5.738], [0.42, 0.629, 8.381], [5.252, 3.487, 3.023], [2.458, 1.633, 7.491], [5.919, 8.971, 0.217], [5.508, 10.303, 8.673], [8.561, 7.572, 7.411], [0.52, 9.246, 10.024], [0.527, 5.689, 6.333], [9.687, 2.117, 7.218], [3.266, 4.318, 5.419], [3.536, 0.405, 1.957], [3.847, 1.863, 4.813], [1.636, 7.141, 4.22], [10.704, 5.042, 3.27], [0.352, 6.452, 9.127], [8.485, 9.596, 1.439], [5.33, 10.663, 5.775], [0.708, 2.441, 0.258], [7.695, 1.799, 5.154], [3.827, 7.776, 5.631], [8.675, 9.863, 9.089], [9.033, 4.01, 5.388], [3.236, 5.799, 7.798], [3.037, 5.109, 3.054]]}}, "run_times": ["r²SCAN response to a field in our DFT code, 4 runs (100 atoms): 25 to 35 s each on one H100."]}